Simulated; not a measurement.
{"property": "capture of carriers at a defect's level", "host": "zinc-blende GaSb", "formula": "GaSb", "space_group": "F-43m", "defect": "vanadium (V, which isn't a vacancy) on a site of Ga", "symbol": "V_Ga", "level": "(0/-1)", "series": ["Capture at the levels of V_Ga in zinc-blende GaSb", "Capture at the (0/-1) level of V_Ga in zinc-blende GaSb, alone and with a neighbouring defect", "Capture at the (0/-1) level of defects on a site of Ga in zinc-blende GaSb", "Capture at the (0/-1) level of V on a cation's site, in several hosts"], "method": "Every value is calculated by DFT, and not measured, in our plane-wave PAW DFT code. Each is under its method's name: the screened hybrid HSE06; DD-r²SCAN, which is r²SCAN with a share of 1/ε∞ = 0.072 of unscreened exact exchange; the middle-range hybrid HISS; or plain r²SCAN, whose gap is too narrow. The cell has 216 sites, on r²SCAN's lattice, with one mean-value k-point and smooth cutoffs centred on 360 eV (HSE06 and HISS) and 390 eV (DD-r²SCAN and r²SCAN). The defect's runs and the band edges take large frozen cores for Sb. Each charge's start came from a search of many sites, shapes and spins in r²SCAN and HSE06. HSE06 relaxed those starts. To find two states that a downhill path joins, one charge's structure is then given the other charge and relaxed. Each method relaxed both states at those spins, and followed each along the line through the minima, with closed shells kept unpolarised. Lower electronic states were searched for at both minima's structures, and not at the other points. The points take a looser SCF tolerance than the default, which moved a test's energy by under 0.2 meV. Where the carrier leaves its orbital on the defect, the difference of the two curves is extended as a straight line. Levels have Kumagai and Oba's correction (Phys. Rev. B 89, 195205), and count from that method's own band edges. The ions beyond the cell are added, as a second vibration that a point charge displaces, to the relaxation energies, Huang–Rhys factors, light, barriers and cross-sections. Cross-sections follow Alkauskas, Yan and Van de Walle (Phys. Rev. B 90, 075202), on each method's anharmonic curves. All take HSE06's electron–phonon coupling with the bands within 26 meV of the edge, uncorrected for the cell's charge, and a point charge's Sommerfeld factor at HSE06's harmonic mean mass. That analysis is by our own code. There is no spin–orbit coupling, dispersion term, vibrational entropy or narrowing of the gap by vibrations.", "lab_check": {"result": "This kind missed most of the marks that were set before it was compared with measurements. Only its levels passed. The figures are HSE06's, mostly for Si, Ge and GaN, and no gate oxide or silicon nitride was checked.", "levels": "Passed in HSE06 and DD-r²SCAN, and missed in the other two. 55 of 57 were found, and missed by 0.13 eV on average (10% of the gap), and by up to 0.67. DD-r²SCAN's missed by 0.13, HISS's by 0.18 and r²SCAN's by 0.28. Differences within a host missed by 0.14 eV, which is 90% of their mean size, though those over 0.2 eV had the right sign in 93% of pairs. The only three in oxides (Ga₂O₃ and ZnO) were all about 0.4 eV too shallow (34 to 71% of their depth). HSE06's gaps of GaN and AlN are 8% too narrow, and the other hybrids' 5 to 16% too wide. Oxides' gaps may be further off.", "relaxation_energies": "Missed. 20 were too large by 0.17 eV on average (53% of the measured mean), as an offset and not a factor, and the other hybrids' were larger still. In GaN about 0.07 eV of that comes from how the measured ones are defined. Changes within a host were good to 28%, and those over 0.1 eV had the right sign in 96% of pairs. Ten phonon energies were 37% too low, largely as they leave out the ions beyond the cell.", "light": "Missed. All 16 energies were too low, by 0.45 eV on average (17%; DD-r²SCAN's missed by 12% and HISS's by 11%) and by up to 1.3 in ZnO, though changes over 0.2 eV within a host all had the right sign. Ten widths in GaN were within 11% on average, but their order was unreliable.", "cross_sections": "Missed badly. 30 of 44 got a value. The 16 that release under three times their relaxation energy were off by a median factor of 10, and by up to 10⁵. The other 14 were off by a median factor of about 6,000, and by up to 10¹⁰ or more, nearly all too low, as were all 7 at attractive centres.", "barriers": "Missed. The cross-sections' own had a value for only 11, which missed by 0.02 eV on average, or as much as their size. Of the 16 classical barriers on the curves, 8 were under 0.1 eV, and the rest were 0.12 to 2.3 eV. So a high barrier or a small cross-section here doesn't show that the real capture is slow."}, "known_error": "A random sample, of 69 levels of 25 defects, was repeated in HSE06 in a cell about twice as large, at one k-point. In gaps over 2 eV the levels moved by 0.3% of the gap on average, the relaxation energies by 1.5% of their mean and the barriers by 5% of theirs. In narrower gaps those were 1.3%, 7% and 27%, the last mostly in a few cases. Cross-sections typically moved under twofold, but at worst by over 10⁵ (in Ge). By the later, fuller set of those repeats, about one in nine distances between the minima, and one in seven Huang–Rhys factors, moved by 10% or more. Searching 26 crossings in all coordinates changed their barriers by about 20% of their mean, and lowered 5 by over 0.1 eV. In a small cell, VASP's HSE06 repeated 172 sums of the two relaxation energies to 0.3% of their mean in the wider gaps, and to 0.5% in the narrower. In one more it ended in another electronic state, and was 55% higher. A barrier that rests on an extended curve is rough. Searching 47 defects again, with three times the random moves, found a state that was over 0.1 eV lower at 5 of their 154 stable charges (3%), all in oxides.", "definitions": "Q is the mass-weighted distance along the straight line from the higher charge's minimum (x = 0) to the lower's (x = 1). A charge's relaxation energy is its energy at the other's structure above its own minimum. Its phonon energy is from the cell's curvature along Q about that minimum, and its Huang–Rhys factor counts the phonons in its relaxation. A barrier on the curves is the least classical energy at which the two states meet, with the carrier at its band's edge. Tunnelling or a crossing off the line can make a real activation energy far lower, and a repulsive centre's field adds to it. Marcus's is (released − λ)²/4λ, for the mean relaxation energy λ, where the two are within twofold. A capture is inverted if it releases more than the final charge's relaxation energy. Light's energies are vertical ones, between the level and that band's edge. They're given where they lie in the gap and both charges keep the carrier on the defect, and don't show that it glows. A width is at half height, for a Gaussian. It takes one vibration along the line for all those in the cell, and so is narrower than they would give wherever soft and stiff ones both take part. A cross-section is for direct capture by many phonons alone, into one final structure, and is the coefficient over √(3kT/m), with the density-of-states mass. It leaves out capture through excited or hydrogen-like states, other vibrations, Auger capture and light, so a real one can be far larger. The carrier is taken to be in its band, though many oxides trap holes by themselves. A host's atom between the sites, with an empty site beside it, has sometimes just swung aside by about 1 Å, with its bonds whole. A small v is a vacancy.", "notes_with_values_in_HSE06_unless_they_name_another_method": ["Some of these results are doubtful; see the notes after them."], "band_gap_eV": {"HSE06": 0.77, "DD-r²SCAN": 0.71, "HISS": 1.08, "r²SCAN": 0.42}, "level_above_valence_band_eV": {"HSE06": 0.51, "DD-r²SCAN": 0.57, "HISS": 0.39, "r²SCAN": 0.51}, "distance_between_the_minima_u½Å": {"HSE06": 3.67, "DD-r²SCAN": 3.54, "HISS": 3.19, "r²SCAN": 3.45}, "longest_move_of_an_atom_Å": {"HSE06": 0.21, "DD-r²SCAN": 0.2, "HISS": 0.19, "r²SCAN": 0.19}, "part_of_each_relaxation_energy_from_ions_beyond_the_cell_eV": 0.01, "states": [{"charge": 0, "net_spin_μB": 2, "structure_in_HSE06": "One V lies on a 4-fold site of Ga, with 4 Sb at 2.68 Å.", "relaxation_energy_eV": {"HSE06": 0.13, "DD-r²SCAN": 0.13, "HISS": 0.13, "r²SCAN": 0.11}, "phonon_energy_meV": {"HSE06": 9, "DD-r²SCAN": 9, "HISS": 10, "r²SCAN": 9}, "Huang_Rhys_factor": {"HSE06": 15.0, "DD-r²SCAN": 14.0, "HISS": 13.0, "r²SCAN": 13.0}}, {"charge": -1, "net_spin_μB": 3, "structure_in_HSE06": "One V lies on a 4-fold site of Ga, with 4 Sb at 2.70 to 2.71 Å.", "relaxation_energy_eV": {"HSE06": 0.13, "DD-r²SCAN": 0.12, "HISS": 0.13, "r²SCAN": 0.11}, "phonon_energy_meV": {"HSE06": 9, "DD-r²SCAN": 9, "HISS": 10, "r²SCAN": 9}, "Huang_Rhys_factor": {"HSE06": 14.0, "DD-r²SCAN": 13.0, "HISS": 12.0, "r²SCAN": 12.0}}], "electron_capture": {"reaction": "V_Ga(0) + e⁻ → V_Ga(-1)", "centre": "neutral", "energy_released_eV": {"HSE06": 0.26, "DD-r²SCAN": 0.14, "HISS": 0.69, "r²SCAN": -0.08}, "barrier_rests_on_an_extended_curve_in": "HSE06 and HISS", "barrier_on_the_curves_eV": {"HSE06": 0.03, "DD-r²SCAN": 0.0, "HISS": 0.67, "r²SCAN": 0.09}, "Marcus's_barrier_eV": {"HSE06": 0.03, "DD-r²SCAN": 0.0, "HISS": 0.58, "r²SCAN": 0.09}, "emitted_light_eV": {"HSE06": 0.13, "HISS": 0.55}, "its_width_at_0_K_eV": {"HSE06": 0.08, "HISS": 0.09}, "absorbed_light_that_frees_the_carrier_eV": {"HSE06": 0.39, "DD-r²SCAN": 0.27, "HISS": 0.82}, "direct_multiphonon_cross_section_at_300_K_cm²": {"HSE06": 5e-16, "DD-r²SCAN": 8.4e-16, "HISS": 1.2e-24}, "its_range_among_the_hybrids_in_decades": 8.8, "in_HSE06": {"coupling_eV_per_u½Å": 0.0035, "coupling_taken_at": "V_Ga(-1)", "Sommerfeld_factor_at_300_K": 1.0, "coefficient_at_300_K_cm³_per_s": 3.1e-08, "cross_section_cm²": {"150 K": 3.1e-16, "450 K": 5.1e-16}, "its_activation_energy_near_300_K_eV": 0.01}}, "hole_capture": {"reaction": "V_Ga(-1) + h⁺ → V_Ga(0)", "centre": "attractive", "energy_released_eV": {"HSE06": 0.51, "DD-r²SCAN": 0.57, "HISS": 0.39, "r²SCAN": 0.51}, "barrier_rests_on_an_extended_curve_in": "r²SCAN", "barrier_on_the_curves_eV": {"HSE06": 0.3, "DD-r²SCAN": 0.47, "HISS": 0.13, "r²SCAN": 0.38}, "Marcus's_barrier_eV": {"HSE06": 0.27, "DD-r²SCAN": 0.39, "HISS": 0.13, "r²SCAN": 0.34}, "emitted_light_eV": {"HSE06": 0.38, "DD-r²SCAN": 0.44, "HISS": 0.26, "r²SCAN": 0.39}, "its_width_at_0_K_eV": {"HSE06": 0.09, "DD-r²SCAN": 0.08, "HISS": 0.09, "r²SCAN": 0.08}, "absorbed_light_that_frees_the_carrier_eV": {"HSE06": 0.64, "DD-r²SCAN": 0.69, "HISS": 0.52}, "doubts_on_the_cross_section": "In HSE06 the capture releases over three times its relaxation energy, where one vibration gives far too little, and other routes usually take over. An attractive centre often captures much faster through its hydrogen-like states.", "direct_multiphonon_cross_section_at_300_K_cm²": {"HSE06": 4.8e-18, "DD-r²SCAN": 3.3e-20, "HISS": 7.3e-16, "r²SCAN": 3.7e-19}, "its_range_among_the_hybrids_in_decades": 4.3, "in_HSE06": {"coupling_eV_per_u½Å": 0.0062, "coupling_taken_at": "V_Ga(0)", "Sommerfeld_factor_at_300_K": 3.3, "coefficient_at_300_K_cm³_per_s": 8.4e-11, "cross_section_cm²": {"150 K": 1.2e-20, "450 K": 6.6e-17}, "its_activation_energy_near_300_K_eV": 0.19}}, "agreement_between_methods": {"the_level_lies": {"in the gap's upper half": "HSE06 and DD-r²SCAN", "in the gap's lower half": "HISS", "outside the gap": "r²SCAN"}, "the_lower_barrier_on_the_curves_is": {"the electron's": "HSE06, DD-r²SCAN and r²SCAN", "the hole's": "HISS"}, "the_electron's_capture_is": {"inverted": "HSE06, DD-r²SCAN and HISS", "not inverted": "r²SCAN"}, "the_hole's_capture_is": {"inverted": "HSE06, DD-r²SCAN, HISS and r²SCAN"}, "range_of_λ_among_the_hybrids_as_percent_of_its_mean": 6}, "atoms_in_HSE06": {"orbital_that_takes_the_carrier": "By Löwdin's projections at x = 0.5 and one k-point, which can make like atoms differ, it has 60% on V1 (mostly d) and 12% on Sb4 (mostly p), and 5% on the half of the atoms that is furthest from the defect.", "bonds_and_near_distances_that_change_most_Å_from_0_to_-1": ["Sb2–Ga2 2.656 → 2.624", "Sb3–Ga3 2.656 → 2.625", "Ga1–Sb1 2.656 → 2.625", "Ga4–Sb4 2.655 → 2.626", "Ga5–Sb4 2.655 → 2.626", "Ga6–Sb4 2.655 → 2.627"], "columns": "atom | place at x = 0, in Å from the defect's middle | move to x = 1, in Å | moments at x = 0 and 1, in μB | Bader charges likewise", "nearest_atoms": ["V1 | 0.00 0.00 0.00 | -0.11 0.11 -0.11 | 2.28 2.71 | 1.07 0.97", "Sb1 | 1.54 1.57 1.54 | -0.01 -0.07 -0.01 | -0.04 0.03 | -0.61 -0.58", "Sb2 | -1.57 -1.54 1.54 | 0.07 0.00 -0.01 | -0.04 0.03 | -0.61 -0.58", "Sb3 | 1.54 -1.54 -1.57 | -0.01 0.01 0.07 | -0.04 0.03 | -0.61 -0.58", "Sb4 | -1.55 1.55 -1.55 | -0.12 0.12 -0.12 | -0.03 0.02 | -0.62 -0.69", "Ga1 | 3.06 0.02 3.06 | 0.01 0.01 0.01 | 0.00 0.02 | 0.44 0.44", "Ga2 | -0.02 -3.06 3.06 | -0.01 -0.01 0.01 | 0.00 0.02 | 0.44 0.44", "Ga3 | 3.06 -3.06 -0.02 | 0.01 -0.01 -0.01 | 0.00 0.02 | 0.44 0.44", "Ga4 | -0.02 3.08 -3.08 | -0.01 0.04 -0.04 | 0.00 0.00 | 0.45 0.45", "Ga5 | -3.08 3.08 -0.02 | -0.04 0.04 -0.01 | 0.00 0.00 | 0.45 0.45", "Ga6 | -3.08 0.02 -3.08 | -0.04 0.01 -0.04 | 0.00 0.00 | 0.45 0.45"]}, "curves_in_HSE06": {"columns": "x | Q in u½Å | the cell's energy in eV above its own minimum, of V_Ga(0) | of V_Ga(-1). Brackets mark a point that the curve leaves out, as one charge's electrons are changing their state there or before it, and a dash one that wasn't obtained.", "points": ["-4.55 | -16.66 | 2.584 | –", "-3.31 | -12.14 | 1.394 | –", "-2.18 | -7.97 | 0.602 | –", "-1.05 | -3.85 | 0.140 | (0.324)", "0.00 | 0.00 | 0.000 | 0.123", "0.25 | 0.92 | 0.008 | 0.070", "0.50 | 1.83 | 0.032 | 0.031", "0.75 | 2.75 | 0.071 | 0.008", "1.00 | 3.67 | 0.127 | 0.000", "2.05 | 7.52 | 0.535 | 0.146", "3.12 | 11.43 | 1.226 | 0.605", "4.22 | 15.45 | (1.918) | 1.391", "5.42 | 19.85 | – | 2.575"]}, "host_crystal": {"primitive_cell_Å": ["3.0663 -3.0663 0.0000", "-3.0662 0.0000 -3.0659", "3.0663 3.0663 0.0000"], "supercell_matrix": [[3, 6, 3], [3, 0, 3], [3, 0, -3]], "nearest_image_Å": 18.4, "means_over_directions_in_HSE06": {"optical_permittivity": 13.98, "static_permittivity": 15.2, "mean_longitudinal_optical_phonon_meV": 29}, "masses_of_one_band_and_valley_in_HSE06": {"electron": {"density_of_states": 0.035, "harmonic_mean": 0.035}, "hole": {"density_of_states": 0.45, "harmonic_mean": 0.082}}}, "notes_on_the_results": {"notes_with_values_in_HSE06_unless_they_name_another_method": ["In r²SCAN the level lies outside the gap, so one of the two charges would give up its carrier to a band.", "In this host bonds that should be equal can come out slightly unequal. "]}, "run_times": ["HSE06 relaxation and search for lower electronic states in our DFT code, 3 runs (216 atoms): 55 to 104 s each on one H100.", "HSE06 in our DFT code: both charges' relaxations, the points of both curves, and the searches for lower electronic states (216 atoms): 728 s on one H100.", "HSE06 relaxation of the perfect supercell, and band edges in the primitive cell, in our DFT code (216 atoms): 16 s on one H100.", "HSE06 electron–phonon couplings with the band edges in our DFT code (216 atoms): 501 s on one H100.", "DD-r²SCAN in our DFT code: both charges' relaxations, the points of both curves, and the searches for lower electronic states (216 atoms): 637 s on one H100.", "DD-r²SCAN relaxation of the perfect supercell, and band edges in the primitive cell, in our DFT code (216 atoms): 24 s on one H100.", "HISS in our DFT code: both charges' relaxations, the points of both curves, and the searches for lower electronic states (216 atoms): 946 s on one H100.", "HISS relaxation of the perfect supercell, and band edges in the primitive cell, in our DFT code (216 atoms): 26 s on one H100.", "r²SCAN in our DFT code: both charges' relaxations, the points of both curves, and the searches for lower electronic states (216 atoms): 4,957 s on 32 vCPUs (AMD EPYC 9755).", "r²SCAN relaxation of the perfect supercell, and band edges in the primitive cell, in our DFT code (216 atoms): 82 s on 32 vCPUs (AMD EPYC 9755)."]}